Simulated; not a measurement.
{"formula": "Mn2Al3", "space_group": "P4_132", "property": "magnetic moments under pressure", "method": {"name": "r²SCAN, from cells of slightly less and more volume with the shape and atoms relaxed, at 0 K", "program": "dft", "known_error": "In our tests of r²SCAN on three strongly magnetic metals, the net moment's fall with pressure was within 12% of the measured one in two of them, but three times too small in YFe₂, and in 29 crystals whose d ln m/d ln V was 1 or more, another meta-GGA found no magnetic order in half, and typically differed by a factor of two in the rest."}, "notes": ["r²SCAN can give V, Cr or Mn moments that are too large, or that the real metal lacks, and may then make it far too soft. In one test, on ten metals in which a third or more of the atoms were of those elements and had at least 1 μB, three bulk moduli were 24 to 43% below the measured ones, and the rest within 18%.", "The remaining notes are on the crystal's structure and ground state.", "r²SCAN can give a metal moments that are too large, or that the real one lacks, and can choose the wrong order."], "caution": "The crystal's structure or ground state is in some doubt; see the notes after the results.", "structure": {"cell": {"a": 6.538}, "sites": [["Mn", "8c", 0.0638, 0.0638, 0.0638], ["Al", "12d", 0.125, 0.2011, 0.4511]], "relaxed_in": "r²SCAN", "starting_structure": "a calculated one from the Materials Project"}, "values": {"log_moment_slope_with_log_volume": 2.04, "hydrostatic_bulk_modulus_GPa": 83.9}, "ground_state": {"method": "r²SCAN", "program": "dft", "energy_above_hull_meV_per_atom": 92, "magnetic_order": "antiferromagnetic"}, "notes_on_the_results": {"notes": ["With 2% less and more volume (steps of 0.02 in ln V), and the shape and atoms relaxed, in the same magnetic order, the pressure changes by +1.75 and −1.60 GPa, which is a bulk modulus of 83.9 GPa.", "The integral of the spin density's size, which is 1.22 μB per atom, changes by −4.21% when squeezed and by +3.96% when stretched, so d ln m/d ln V is 2.04.", "The remaining notes are on the crystal's structure and ground state.", "In its magnetic order, a distortion strains the crystal by up to 0.9% and shifts atoms by up to 0.04 Å, which is averaged out in the structure that is given."]}, "run_times": {"this_property": ["r²SCAN relaxation in a fixed cell, 6 runs (40 atoms, 160 k-points, spin-polarised): from 2.2 min (2 steps) to 6.5 min (3 steps) on 16 vCPUs, summing to 24 min."]}}